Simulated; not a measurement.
{"title": "Dissociative adsorption, on bare TiN(100): Sn(NMe₂)₄ dissociates at its bond to NMe₂", "sort": "dissociative adsorption", "process": "Steps of this sort occur in chemical vapour and atomic layer deposition. These molecules and this surface are one of many combinations that were calculated for comparison, and need not be a working process.", "equation": "Sn(NMe₂)₄ → Sn(NMe₂)₃* + NMe₂*", "notation": "A star marks what is bound to the surface. NMe₂ is dimethylamido.", "surface": "bare TiN(100)", "molecules": ["Sn(NMe₂)₄, tetrakis(dimethylamido)tin (TDMASn)"], "series": [{"series": "on several surfaces: Sn(NMe₂)₄ dissociates at its bond to NMe₂", "what_changes": "the surface", "here": "bare TiN(100)"}, {"series": "on bare TiN(100): M(NMe₂)₄ dissociates at its bond to NMe₂", "what_changes": "the central atom M", "here": "Sn"}], "method": {"slab": "The slab was cut from the bulk crystal, with 4 atomic layers. The lowest 2 are held at the bulk's places. The cell has r²SCAN+rVV10's own lattice constants. For this record DFT relaxed all but the 52 held atoms of the slab's 104 (Ti₅₂N₅₂), in a periodic cell of 10.77 by 10.77 Å at 90° (1.16 nm²) that is 27.5 Å high.", "dft": "Plane-wave PAW DFT in our DFT code, with a cutoff of 510 eV (around which the plane waves fade out), a 3×3 mesh of k-points centred on Γ, Gaussian smearing of 0.2 eV and a dipole correction. Each gas is one molecule in a box, at the same cutoff. Structures were converged on r²SCAN+rVV10's own forces, to 0.03 eV/Å unless a doubt says otherwise, by our optimiser, in which a learned potential only chooses the next point. Each energy is then a single point with a search for lower electronic states, magnetic ones included. The values in rev-vdW-DF2 and RPBE are such single points on r²SCAN+rVV10's structures, and not those methods' own minima or saddles. RPBE has no dispersion term, so can put a state that dispersion binds, as it does a large adsorbed molecule, far too high.", "search": "Paths were searched with the potential PET-MAD (PET-MAD-S 1.6, learned from r²SCAN without spin), with D3(BJ) added. From 8 choices of reacting atoms it relaxed 207 poses with the bonds half made, tried to climb from 36 of them to saddles, and drove the bonds from 20 other starts, and found 14 paths, repeats included. The choices were of these sorts: with the molecule's Sn brought to an N atom bonded to five Ti, and its N to a Ti atom bonded to five N; over one Ti atom; with the molecule's Sn brought to a Ti atom bonded to five N, and its N to a Ti atom bonded to five N; with only the ligand brought to a Ti atom bonded to five N. A second learned potential made 179 further searches for saddles and relaxed 200 poses of the adsorbed gas. One of the lowest paths was then tried in DFT. A lower path, or another reaction altogether, may exist. Any barrier between the gas and the path's start wasn't searched for in DFT."}, "known_errors": ["This sort of step missed our check against measurements. Against 10 barriers from the gas to the dissociation of H₂, CH₄ and NH₃ on elemental metals, derived from experiments, r²SCAN+rVV10 was off by 0.34 eV on average (55% of their mean size), and too low in 9. Of 24 differences over 0.3 eV between those cases, r²SCAN+rVV10 had the right sign in 24, and was off by 0.26 eV (35%) on average. Most of the references are for a rigid face, where ours relaxes. That of H₂ on Ru is on the way in from the gas, where ours is a later saddle. No precursor was checked.", "In 97 random steps of this kind, searched with one potential, a second search with twice the tries found a path more than 0.1 eV lower, or one with no barrier, in 16, where barriers averaged 0.9 eV. Three slower ones hadn't ended, and neither search can find a mechanism that wasn't among its routes.", "On our structures, mostly of non-metals, VASP's single points repeated 133 of r²SCAN+rVV10's barriers to 0.008 eV on average (1% of their mean size), and 159 reaction energies to 0.012 eV (1%). A finer k-mesh moved such values by under 0.01 eV on average (under 1%), and by 0.17 eV at most.", "Reactions weren't tested so.", "Energies are electronic ones, extrapolated to no smearing, with no zero-point, thermal or entropy terms and no spin–orbit coupling. They hold for this slab and coverage, and the slab's size wasn't varied for this case."], "doubts": ["Some of these results are doubtful; see the notes after them."], "reacting_bonds": {"site_and_mechanism": "with only the ligand brought to a Ti atom bonded to five N", "bonds_to_break": ["Sn105–N116"], "pairs_that_the_search_drew_together": ["N116–Ti90"]}, "outcome": "No barrier was found along this path. DFT followed it downhill to the reacted state. It starts 0.70 eV below the reactants apart, with the gas's nearest atom 3.1 Å from one of the surface's.", "values": [{"quantity": "barrier from the path's start to its end", "definition": "No saddle was found, in r²SCAN+rVV10. The other methods didn't test that.", "eV": {"r²SCAN+rVV10": 0.0}}, {"quantity": "reaction energy", "definition": "The energy of the path's end less that of the reactants apart. It's negative where the step releases energy. The product is the minimum in which this path ends, and may not be the lowest.", "eV": {"r²SCAN+rVV10": -3.66, "rev-vdW-DF2": -3.16, "RPBE": -0.5}, "agreement": "The slab's 2 methods with dispersion agree on the sign, and span 0.50 eV, or 14% of r²SCAN+rVV10's value. RPBE, without dispersion, has the same sign as r²SCAN+rVV10."}, {"quantity": "reaction energy to the lowest product found", "definition": "The same equation's energy, to the lowest product of a separate search over sites and conformers, which a learned potential proposed and DFT relaxed. No path to that product was calculated. This case's series take this value. Its route or site, before it relaxed: with only the ligand brought to a Ti atom bonded to five N. In it Ti90 is bonded to N116, N103, N98, N100, N99 and N77; Sn105 is bonded to N107, N125 and N134; N116 is bonded to C115, C117 and Ti90.", "eV": {"r²SCAN+rVV10": -4.84, "rev-vdW-DF2": -4.29, "RPBE": -0.77}, "agreement": "The slab's 2 methods with dispersion agree on the sign, and span 0.55 eV, or 11% of r²SCAN+rVV10's value. RPBE, without dispersion, has the same sign as r²SCAN+rVV10."}], "states": {"about": "All of these are r²SCAN+rVV10's, unless a key names another method. An atom's number is its place in the cell, and a bonded neighbour is any atom within about 1.3 times the sum of the covalent radii, which at a saddle can be a mere contact. Energies count from the surface before the step, with any arriving gas far away. Where a molecule has no bound empty level, its LUMO is a state of its box. A d band's centre is taken from 10 eV below the Fermi level to 5 eV above. The dipole is the whole cell's, and is positive where its positive end is on top.", "in_order": [{"state": "the surface before the step", "is": "a minimum", "bonded_neighbours_Å": {"Ti90": "N77 2.00, N99 2.12, N100 2.12, N98 2.12, N103 2.12"}, "bader_charges_e": {"Ti90": 1.84}, "work_function_eV": 2.79, "d_band_centres_from_the_fermi_level_eV": {"Ti90": 0.6}, "dipole_e_Å": -0.14}, {"state": "the arriving gas", "is": "a molecule of SnC₈H₂₄N₄", "lengths_Å": {"Sn105–N116": 2.03}, "bonded_neighbours_Å": {"Sn105": "N125 2.03, N107 2.03, N134 2.03, N116 2.03", "N116": "C117 1.45, C115 1.45, Sn105 2.03"}, "bader_charges_e": {"Sn105": 2.14, "N116": -1.23}, "homo_lumo_gap_eV": {"r²SCAN+rVV10": 3.89}}, {"state": "the path's start", "is": "no minimum, but the point from which DFT's free relaxation began, as the potential's search placed it", "energy_eV": -0.7, "lengths_Å": {"Sn105–N116": 2.05, "N116–Ti90": 3.99}}, {"state": "the path's end", "is": "a minimum", "energy_eV": -3.66, "lengths_Å": {"Sn105–N116": 4.56, "N116–Ti90": 2.02}, "bonded_neighbours_Å": {"Ti90": "N116 2.02, N103 2.12, N99 2.12, N98 2.13, N100 2.14, N77 2.27", "Sn105": "N125 2.04, N134 2.12, N107 2.28, Ti89 2.85", "N116": "C117 1.44, C115 1.44, Ti90 2.02"}, "bader_charges_e": {"Ti90": 1.99, "Sn105": 1.2, "N116": -1.15, "sum over the atoms from the gas": -1.14}, "work_function_eV": 3.39, "dipole_e_Å": -0.55, "other_bonds_since_the_reactants": "Ti81–N107 and Ti89–Sn105 formed"}]}, "structures": {"about": "Positions in Å of the reacting groups and the atoms that hold them, with the vacuum along +z. The slab is periodic in its plane, so two bonded atoms may be printed a cell apart. The minima and saddles are r²SCAN+rVV10's.", "the path's start": "N77 5.80 3.31 10.25; Ti81 8.28 1.66 12.25; Ti89 6.63 -0.83 12.25; Ti90 5.80 3.31 12.26; N98 6.21 1.24 12.39; N99 3.73 2.90 12.40; N100 5.38 5.38 12.40; N103 7.87 3.73 12.40; Sn105 5.32 1.59 17.36; C106 6.12 -1.27 16.92; N107 6.40 0.10 16.52; C108 7.81 0.32 16.25; H109 6.72 -1.59 17.79; H110 6.35 -1.96 16.10; H111 5.07 -1.38 17.18; H112 7.98 1.34 15.89; H113 8.15 -0.37 15.46; H114 8.45 0.15 17.13; C115 6.61 4.14 16.37; N116 5.44 3.29 16.23; C117 4.22 4.07 16.18; H118 7.53 3.55 16.39; H119 6.59 4.76 17.28; H120 6.68 4.82 15.51; H121 4.20 4.68 15.27; H122 3.34 3.43 16.17; H123 4.12 4.77 17.03; C124 5.45 3.15 19.96; N125 5.93 1.98 19.26; C126 6.24 0.88 20.15; H127 6.23 3.54 20.63; H128 5.21 3.95 19.25; H129 4.56 2.96 20.57; H130 7.01 1.18 20.87; H131 6.63 0.03 19.59; H132 5.37 0.53 20.73; C133 2.83 0.47 16.08; N134 3.43 0.85 17.34; C135 2.47 1.36 18.30; H136 3.59 0.03 15.42; H137 2.36 1.31 15.54; H138 2.05 -0.29 16.24; H139 2.96 1.63 19.23; H140 1.71 0.60 18.53; H141 1.92 2.26 17.94", "the path's end": "N77 5.80 3.31 10.27; Ti81 8.31 1.63 12.44; Ti89 6.60 -0.86 12.34; Ti90 5.79 3.34 12.54; N98 6.21 1.26 12.37; N99 3.72 2.90 12.34; N100 5.37 5.42 12.28; N103 7.87 3.73 12.40; Sn105 7.16 -0.41 15.10; C106 10.01 0.81 15.01; N107 8.66 1.25 14.65; C108 8.37 2.41 15.49; H109 10.07 0.48 16.05; H110 10.75 1.61 14.85; H111 10.31 -0.08 14.43; H112 7.32 2.69 15.39; H113 9.00 3.27 15.19; H114 8.58 2.21 16.55; C115 6.36 4.90 15.02; N116 5.57 3.82 14.49; C117 4.25 3.94 15.05; H118 7.38 4.88 14.63; H119 6.46 4.84 16.12; H120 5.91 5.89 14.80; H121 3.70 4.84 14.64; H122 3.63 3.06 14.85; H123 4.27 4.12 16.13; C124 5.03 1.02 16.75; N125 6.29 0.32 16.80; C126 7.00 0.54 18.04; H127 5.16 2.11 16.87; H128 4.53 0.85 15.79; H129 4.35 0.68 17.55; H130 7.15 1.61 18.24; H131 7.97 0.05 18.01; H132 6.44 0.13 18.90; C133 9.26 -2.57 15.25; N134 8.44 -1.76 16.11; C135 7.70 -2.63 17.01; H136 9.90 -1.96 14.61; H137 8.67 -3.27 14.61; H138 9.94 -3.21 15.82; H139 7.03 -2.06 17.65; H140 8.40 -3.18 17.66; H141 7.10 -3.39 16.48"}, "notes_on_the_results": {"doubts": ["The program warned of the electronic state or energy of the path's start (density in vacuum)."]}, "run_times": ["search for the step's paths with the learned potential PET-MAD and D3(BJ) (141 atoms): 5,101 s on 16 vCPUs (Intel Xeon).", "first guesses at the step's saddles with the learned potential PET-MAD and D3(BJ) (141 atoms): 593 s on 16 vCPUs (Intel Xeon).", "searches for saddles and their ends with a learned potential, and not DFT, 3 runs (141 atoms): 42 to 360 s each on one shared H100.", "turning groups about their bonds, with no energies: 4 s on 4 vCPUs (AMD EPYC).", "relaxations with a learned potential, and not DFT, 2 runs (141 atoms): 66 to 112 s each on one shared H100.", "checks of the proposed structures with the learned potential PET-MAD and D3(BJ), 2 runs (141 atoms): 30 to 200 s each on 8 vCPUs (AMD EPYC).", "r²SCAN+rVV10 relaxation in our DFT code, with the learned potential PET-MAD choosing the steps, 9 runs (104 to 141 atoms): 175 to 1,259 s each on 16 vCPUs (AMD EPYC, Intel Xeon).", "r²SCAN+rVV10 single point in our DFT code, with a search for lower electronic states, 11 runs (104 to 141 atoms): 777 to 6,287 s each on 16 vCPUs (AMD EPYC, Intel Xeon).", "r²SCAN+rVV10 relaxation of a molecule in our DFT code, with the learned potential PET-MAD choosing the steps (37 atoms): 61 s on 16 vCPUs (Intel Xeon).", "r²SCAN+rVV10 single point of a molecule in our DFT code, with a search for lower electronic states (37 atoms): 39 s on 16 vCPUs (AMD EPYC).", "r²SCAN+rVV10 search for saddles and their ends in our DFT code, with the learned potential PET-MAD choosing the steps (141 atoms): 5,267 s on 16 vCPUs (Intel Xeon).", "search for the lowest product with the learned potential PET-MAD and D3(BJ) (141 atoms): 843 s on 16 vCPUs (AMD EPYC).", "rev-vdW-DF2 single point in our DFT code, with a search for lower electronic states, 3 runs (104 to 141 atoms): 361 to 595 s each on 16 vCPUs (AMD EPYC).", "RPBE single point in our DFT code, with a search for lower electronic states, 3 runs (104 to 141 atoms): 486 to 1,166 s each on 16 vCPUs (AMD EPYC, Intel Xeon).", "rev-vdW-DF2 single point of a molecule in our DFT code, with a search for lower electronic states (37 atoms): 21 s on 16 vCPUs (AMD EPYC).", "RPBE single point of a molecule in our DFT code, with a search for lower electronic states (37 atoms): 19 s on 16 vCPUs (AMD EPYC).", "r²SCAN+rVV10 force constants by finite differences in our DFT code, 3 runs (37 to 141 atoms): 1,335 to 5,089 s each on 16 vCPUs (AMD EPYC, Intel Xeon)."]}